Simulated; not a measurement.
{"material": "amorphous Hf₉₀La₁₀ oxide", "nominal_atomic_percent": {"Hf": 30.51, "La": 3.39, "O": 66.1}, "how_its_cells_were_made": "The learned potential PET-MAD-S 1.6 cooled 6 melts of about 100 atoms (starting temperature 4300 to 4500 K) at 94 to 99 K/ps, with its pressure corrected to DFT's, to 45% of their starting temperature, and then to 300 K in a few ps. VASP, in r²SCAN+rVV10 without spin, then relaxed each glass's atoms and volume at 0 K. Springs kept the hot anions from pairing. So fast a quench leaves more disorder than a real glass has, and the composition may really crystallise or unmix.", "cell": "Number 2 of 6. One cell's values scatter about the glass's.", "atoms_in_the_cell": {"Hf": 31, "La": 2, "O": 65}, "structure": {"method": "A learned potential's quench, last relaxed in r²SCAN+rVV10 by our DFT code.", "cubic_cell_side_angstrom": 10.707, "positions_angstrom": {"Hf": [[5.2, 0.97, 6.26], [3.57, 6.99, 9.37], [0.55, 9.26, 8.86], [4.68, 8.02, 1.63], [2.01, 8.71, 3.43], [7.91, 2.15, 5.23], [5.14, 1.93, 0.75], [10.06, 8.35, 6.02], [2.17, 0.21, 1.21], [8.66, 5.31, 4.53], [1.76, 5.58, 3.86], [7.06, 10.45, 1.72], [5.53, 5.01, 0.58], [3.84, 8.02, 6.24], [10.19, 1.61, 0.08], [5.08, 5.63, 3.95], [4.9, 10.11, 9.08], [3.39, 2.84, 3.53], [0.32, 7.41, 0.8], [9.76, 5.82, 7.94], [7.79, 7.42, 2.3], [10.14, 10.38, 2.85], [2.69, 2.06, 8.86], [9.91, 2.74, 7.73], [2.37, 5.0, 7.1], [10.52, 2.91, 3.18], [9.11, 4.89, 0.4], [7.86, 7.72, 9.83], [6.74, 8.99, 4.89], [2.19, 4.48, 0.33], [8.09, 10.53, 8.02]], "La": [[1.65, 0.68, 5.64], [6.14, 4.86, 7.39]], "O": [[0.45, 4.43, 7.3], [2.21, 5.44, 9.12], [9.55, 6.41, 5.99], [9.72, 6.59, 9.88], [9.13, 1.3, 9.11], [8.3, 9.21, 6.38], [1.95, 6.51, 5.65], [6.02, 0.26, 0.01], [6.23, 2.69, 6.25], [9.33, 4.04, 9.23], [6.65, 4.96, 4.95], [5.24, 9.56, 6.24], [0.02, 8.91, 4.25], [6.27, 0.69, 8.07], [1.51, 2.66, 4.33], [5.28, 5.85, 9.47], [6.18, 1.35, 2.35], [8.27, 9.52, 3.18], [8.58, 3.35, 3.78], [8.78, 5.67, 2.44], [2.07, 4.14, 2.36], [3.29, 9.39, 1.95], [9.6, 3.15, 1.26], [8.71, 3.87, 6.44], [1.26, 2.83, 10.25], [3.5, 4.6, 4.79], [1.64, 10.7, 3.38], [6.81, 0.43, 5.03], [3.59, 0.71, 10.27], [5.83, 9.07, 3.03], [5.91, 6.39, 2.23], [8.93, 1.25, 6.68], [6.52, 3.36, 0.23], [3.42, 1.64, 1.93], [3.98, 6.26, 7.35], [0.2, 7.5, 7.74], [1.6, 7.98, 10.07], [0.39, 5.35, 0.74], [0.31, 9.91, 7.01], [9.28, 9.23, 9.19], [9.85, 1.22, 4.13], [6.71, 8.49, 0.81], [0.94, 0.16, 10.13], [3.59, 6.18, 0.69], [6.71, 9.04, 8.8], [10.68, 4.77, 4.12], [3.49, 8.69, 8.13], [1.04, 1.86, 7.7], [7.41, 6.0, 0.28], [4.43, 8.55, 10.42], [3.54, 7.08, 3.36], [3.66, 0.64, 7.69], [2.61, 9.18, 5.26], [3.9, 3.45, 10.5], [0.54, 1.36, 1.82], [8.95, 0.35, 1.19], [4.84, 4.05, 2.51], [0.73, 9.31, 1.61], [1.05, 7.01, 2.67], [3.86, 1.48, 4.9], [7.9, 7.3, 4.3], [9.17, 8.09, 1.01], [3.46, 3.41, 7.59], [5.45, 7.27, 5.25], [7.8, 6.4, 8.17]]}}, "density": {"method": "The volume that VASP's r²SCAN+rVV10 gave after the learned potential's quench.", "known_error": "It was 4% from the measured density (root mean square) in 45 oxide glasses and dense films.", "g_per_cm3": 9.27}, "thermal_conductivity": {"method": "Calculated by the harmonic theory of Allen and Feldman, in r²SCAN+rVV10 without spin, by our plane-wave PAW DFT code. That relaxed the cell's atoms again at its volume, to 0.003 eV/Å, and found its force constants by perturbation theory, at 500 eV and Γ. They were interpolated to 4×4×4 wavevectors, with the long-ranged forces of the Born charges. A mode's diffusivity sums its couplings to the others by the heat flux, and we gave that sum's delta function a Gaussian's standard deviation of 1.1 meV, which is four spacings of the lower half of the modes. The modes have Bose–Einstein statistics, and the structure is frozen at every temperature. Anharmonicity, the long free paths of sound waves, any electrons' heat and a film's interfaces are left out.", "known_error": "It usually reads low, and it failed its check on films. For about 55 bulk oxide glasses at room temperature, it gave a median 0.8 of the measured value, and 0.65 to 1.1 for eight in ten. About a quarter of those were measured as diffusivities, which we multiplied by our own heat capacities. For 19 oxide and nitride films the median was 0.8 too, but that range was 0.5 to 1.6, and it predicted the changes between one laboratory's films no better than assuming none. In–Zn and In–Ga–Zn oxides read 0.45 to 0.75, and no oxide of Hf or Zr could be checked. Other temperatures are nearly unchecked, and the cold values can be much lower still, as Si₃N₄'s was at 100 K.", "at_300_k_w_per_m_k": 0.831, "along_x_y_and_z_at_300_k_w_per_m_k": [0.775, 0.908, 0.81], "by_temperature_w_per_m_k": {"100 K": 0.421, "150 K": 0.572, "200 K": 0.687, "250 K": 0.771, "300 K": 0.831, "400 K": 0.906, "500 K": 0.948, "600 K": 0.973}}, "dielectric_response": {"method": "Perturbation theory in r²SCAN+rVV10 by our DFT code, on a shifted 2×2×2 mesh, with the ions' part from the harmonic modes at Γ. One soft mode can dominate that part in a cell.", "known_error": "These weren't themselves checked against measurements. In 356 oxide cells both constants were a median 2% above those of a method in VASP, whose static constant erred by about 25% against measured oxides. That one was 1.6 to 1.8 times too high for five of nine films with much La or Zr, and only 0.4 to 0.6 of the four highest measured constants, those of Nb₂O₅, SrTa₂O₆, LaLuO₃ and a bismuth borate.", "electronic_dielectric_constant": 4.35, "static_dielectric_constant": 20.8, "mean_born_charges_e": {"Hf": 4.95, "La": 4.44, "O": -2.5}}, "run_times": ["r²SCAN+rVV10 relaxation, perturbation theory with a field and Allen–Feldman sums in our DFT code (98 atoms): 891 s on 16 vCPUs (AMD EPYC)."]}